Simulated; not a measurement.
{"formula": "Sc4RhPdGa2", "space_group": "R-3m", "property": "optical response and colour of a metal", "method": {"name": "r²SCAN", "program": "dft", "known_error": "In our tests on 21 metals, its reflectance near 633 nm missed the measured one by 4 percentage points in the median, but by 19 to 28 in copper, TiN and AuAl₂, and in an earlier test by 38 in VN."}, "notes": ["The spectrum is that of independent particles, without local fields or spin–orbit coupling. The free electrons' damping isn't calculated, but taken as 0.1 eV. The transitions between bands are smeared by 0.1 eV, and their lifetimes, which would smooth peaks and dips, are left out.", "A reflectance is a flat surface's at normal incidence, and the colour is that of its mirror reflection in daylight. They and ε are means over polarisations. The film is free-standing and has that mean ε, and the sunlight is AM1.5G. The sphere is far smaller than the wavelength, and a value for a range is a mean over photon energy. The dip is the lowest clear local minimum from 390 to 750 nm, and its place is only rough.", "The lowest plasmon is taken as the first energy at which ε₁ rises through zero with an ε₂ under 2, or under 5 if that zero is sharp. The strongest peak of energy loss can lie far higher. Over 8 eV ε₁ often grazes zero, so the plasmon can be many eV wide, and another zero could have counted. Its energy hasn't been tested against measurement."], "values": {"unscreened_plasma_energy_of_free_electrons_eV": 4.79, "least_unscreened_plasma_energy_over_polarisations_eV": 4.65, "polarisation_of_plasmon_and_onset": "none, as they are those of the mean ε", "lowest_plasmon_eV": 13.4, "interband_onset_eV": null, "reflectance_percent": {"450 nm": 36, "550 nm": 32, "633 nm": 34, "650 nm": 37}, "permittivity_at_633_nm": {"ε1": 0.78, "ε2": 7.0}, "dip_in_reflectance": {"wavelength_nm": 580, "reflectance_percent": 31}, "interband_ε2": {"0.5 eV": 66, "0.75 eV": 19, "1 eV": 9.4, "1.25 eV": 8.2, "1.5 eV": 8.5, "2 eV": 6.7, "3 eV": 12, "5 eV": 12}, "colour_CIELAB": {"L*": 64, "a*": 2, "b*": -4, "C*": 5}, "sunlight_absorbed_by_an_opaque_piece_percent": 46, "daylight_through_a_10_nm_film_percent": 48, "width_of_hyperbolic_range_eV": 0.0, "absorption_of_a_small_sphere_in_water_um2_per_um3": {"400 to 700 nm": 17, "700 to 1350 nm": 11}, "mean_interband_ε2_from_800_to_2500_nm": 16}, "structure": {"cell": {"a": 4.674, "c": 22.881}, "sites": [["Sc", "6c", 0, 0, 0.1234], ["Sc", "6c", 0, 0, 0.3737], ["Rh", "3a", 0, 0, 0], ["Pd", "3b", 0, 0, 0.5], ["Ga", "6c", 0, 0, 0.2493]], "relaxed_in": "r²SCAN", "starting_structure": "a calculated one from the Alexandria database"}, "ground_state": {"method": "r²SCAN", "program": "dft", "energy_above_hull_meV_per_atom": 38, "magnetic_order": "none"}, "notes_on_the_results": {"notes": ["The free electrons' plasma energy is 4.79 eV (4.9 across c and 4.7 along c). The mean ε₁ first rises through zero at 1.91 eV, but with an ε₂ of 7.2 that is too damped to count as a plasmon. The lowest zero that is sharp, or has little loss, is the plasmon at 13.40 eV.", "Up to 8 eV, the mean ε₂ of the transitions between bands has a local peak of 15 at 4.3 eV. It is already over 1 at 0.3 eV, the lowest energy that is looked at, so no onset is given. A clear window, in which it stays under 1 just above the plasmon, is looked for only where the plasmon lies under 5 eV.", "Between 0.5 and 5 eV, a small sphere of it in water absorbs with its most prominent peak at 1.87 eV, where its cross-section for each volume is 23 μm² per μm³ and ε is −0.57 + 7.4i. By 5 eV that cross-section has risen further, to 45. The sphere's plasmon needs ε₁ near −3.5 and a small ε₂.", "From 4.44 eV to 4.51 eV, ε₁ is negative for one polarisation and positive for another. But to count as hyperbolic it has to be larger in size than ε₂ in both, and no such range is 0.05 eV wide. Within that stretch it comes nearest at 4.50 eV, where ε is −0.21 + 14i across c and 0.20 + 14i along c."]}, "run_times": {"this_property": ["r²SCAN single point with independent-particle optics (8 atoms, 500 k-points, 127 bands, k·p interpolation between the k-points): 51 s on 4 vCPUs (AMD EPYC)."]}}